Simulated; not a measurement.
{"formula": "(C4N4S4Cl2)(PF6)", "space_group": "C2/c", "property": "orbital make-up of the electronic states", "method": {"name": "r²SCAN+rVV10, with Löwdin's projections of the states", "program": "our DFT code", "known_error": "In our tests on 61 crystals, our DFT code and VASP agreed within 0.05 eV on a centre and 1 point on a share nine times in ten, but another choice of orbitals often changes a share by 10 to 60% of itself, and typically moves a centre by 0.1 eV, or by 0.3 for an early metal's d and 0.7 for a metal's p."}, "notes": ["Our DFT code projects the states on free atoms' orbitals, made orthogonal by Löwdin's method, and our own script averages over energy, so counts and shares are approximate.", "A shell's centre is the mean energy of the middle 80% of its filled states, over all its element's atoms, and its marks are the means around their 10% and 90% points. Its count includes its share of the bonds, so a formally empty shell has one too.", "Energies are from the valence-band top, and states are counted down to −12 eV. A shell may have gaps between its marks, so its centre is a mean and needn't be a level. Weight in a distant band can pull a mark far out, and the centre too.", "The shares of the highest filled and the lowest empty state are means over any states that are degenerate with them. Those within 0.3 eV can differ, since a flatter band nearby can outweigh that state.", "The rest of the states lies in shells that aren't named, such as most elements' outer s, or in no orbital, as between the atoms.", "The remaining notes are on the crystal's structure and ground state.", "r²SCAN+rVV10 can choose the wrong magnetic order, or give one to a crystal that really has none."], "caution": "Some of these results are doubtful; see the notes after them.", "values": {"filled_shells": {"C 2p": {"electrons_per_atom": 2.1, "centre_eV": -6.38, "lower_mark_eV": -10.6, "upper_mark_eV": -2.2}, "P 3p": {"electrons_per_atom": 0.8, "centre_eV": -8.38, "lower_mark_eV": -8.5, "upper_mark_eV": -7.9}, "N 2p": {"electrons_per_atom": 3.2, "centre_eV": -4.65, "lower_mark_eV": -8.4, "upper_mark_eV": -1.3}, "S 3p": {"electrons_per_atom": 3.5, "centre_eV": -4.43, "lower_mark_eV": -8.6, "upper_mark_eV": -1.4}, "Cl 3p": {"electrons_per_atom": 4.9, "centre_eV": -3.85, "lower_mark_eV": -7.6, "upper_mark_eV": -2.1}, "F 2p": {"electrons_per_atom": 5.6, "centre_eV": -5.28, "lower_mark_eV": -8.6, "upper_mark_eV": -3.3}}, "shares_within_0.3_eV_of_the_valence_band_top_percent": {"S 3p": 54, "N 2p": 32, "C 2p": 10, "Cl 3p": 2, "the rest": 1}, "shares_within_0.3_eV_of_the_conduction_band_bottom_percent": {"S 3p": 57, "N 2p": 29, "C 2p": 10, "Cl 3p": 2, "the rest": 1}, "shares_of_the_highest_filled_state_percent": {"S 3p": 50, "N 2p": 34, "C 2p": 11, "Cl 3p": 4, "the rest": 1}, "shares_of_the_lowest_empty_state_percent": {"S 3p": 61, "N 2p": 27, "C 2p": 9, "Cl 3p": 1, "the rest": 1}}, "structure": {"cell": {"a": 11.245, "b": 12.61, "c": 10.41, "beta": 112.69}, "sites": [["C", "8f", 0.1534, 0.1022, 0.2589], ["C", "8f", 0.2178, 0.1401, 0.3983], ["P", "4e", 0, 0.6724, 0.25], ["N", "8f", 0.1469, 0.0005, 0.2348], ["N", "8f", 0.2208, 0.2416, 0.4326], ["S", "8f", 0.2122, 0.4591, 0.4822], ["S", "8f", 0.2201, 0.0743, 0.8673], ["Cl", "8f", 0.0843, 0.1873, 0.1238], ["F", "8f", 0.0583, 0.2376, 0.6808], ["F", "8f", 0.0578, 0.4186, 0.6812], ["F", "8f", 0.1332, 0.3271, 0.8876]], "relaxed_in": "r²SCAN+rVV10", "starting_structure": "a measured one from the Crystallography Open Database"}, "ground_state": {"method": "r²SCAN+rVV10", "program": "our DFT code", "energy_above_hull_meV_per_atom": 178, "magnetic_order": "antiferromagnetic"}, "notes_on_the_results": {"notes": ["What a shell has below the lowest energy that is counted, as in the 2s bands of N, O and F, is left out, so its count can be short. That limit may run through a band here, so the marks and centres of C 2p may depend on it.", "The remaining notes are on the crystal's structure and ground state.", "Its volume ends 6% smaller than in the measured structure from which it began. The calculation leaves out thermal and zero-point expansion.", "Each spin is spread over several atoms or lies between them. The spin density's absolute value adds up to 1.13 μB per formula unit, and the moments within atomic spheres, without their signs, to 0.36. The state that counts as parallel spins has a net moment of 1.00 μB per formula unit.", "In r²SCAN+rVV10, a gap as narrow as this crystal's is often half the real one, or less."]}, "run_times": {"this_property": ["Our DFT code, r²SCAN+rVV10 single point with density of states (84 atoms, 3×3×3 k-mesh, 180-point k-mesh for the density of states, spin-polarised): 13 min on 16 vCPUs (Intel Xeon)."]}}